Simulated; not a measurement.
{"formula": "C19H14N2O2", "space_group": "P-1", "property": "relaxed structure and formation energy", "method": {"name": "r²SCAN+rVV10", "program": "dft", "known_error": "On molecular and organic crystals with hydrogen in our tests, none with a Hubbard U, it put 14 formation energies 0.1 eV per atom below their measured enthalpies, and made volumes 5% too small, on average. Its competing phases and elements may have used any of our builds. Put on one zero, their energies agreed within 0.13 meV per atom in nine of ten, but about one magnetic run in fifty ended in another state."}, "notes": ["The hull is built from a list of measured and predicted phases of these elements, in the same method. Most of those were relaxed by a learned potential and then loosely by DFT, which in a few left the potential's cell as it was.", "The formation energy leaves out zero-point energy, which matters with so much hydrogen.", "The cohesive energy is relative to free atoms, and not to free molecules.", "An organic compound can lie far above the hull and still keep, since its bonds change only over high barriers.", "The groups are judged by their atoms' distances, and leave out bonds to metals.", "A label such as C1 counts that element's sites, in the structure's order.", "The formation energy is relative to graphite, H₂ molecules, O₂ molecules and N₂ molecules.", "Our list of phases has no other structure of this formula, so none was compared.", "In a crystal of molecules, the gap in r²SCAN+rVV10 was typically 35 to 45% narrower than by G₀W₀ in our tests."], "structure": {"cell": {"a": 6.87, "b": 10.323, "c": 11.086, "alpha": 79.95, "beta": 74.73, "gamma": 76.17}, "sites": [["C", "2i", 0.002, 0.0708, 0.3264], ["C", "2i", 0.0534, 0.1813, 0.3645], ["C", "2i", 0.0899, 0.6331, 0.1934], ["C", "2i", 0.0801, 0.3969, 0.7264], ["C", "2i", 0.0843, 0.7113, 0.0703], ["C", "2i", 0.093, 0.743, 0.5452], ["C", "2i", 0.1101, 0.2617, 0.9702], ["C", "2i", 0.1508, 0.9943, 0.2377], ["C", "2i", 0.1967, 0.9581, 0.6213], ["C", "2i", 0.2504, 0.2121, 0.3111], ["C", "2i", 0.2817, 0.2921, 0.8918], ["C", "2i", 0.2881, 0.3527, 0.7574], ["C", "2i", 0.2851, 0.7745, 0.4947], ["C", "2i", 0.3373, 0.582, 0.7872], ["C", "2i", 0.3361, 0.8829, 0.5346], ["C", "2i", 0.3416, 0.026, 0.1882], ["C", "2i", 0.3918, 0.1359, 0.2245], ["C", "2i", 0.4371, 0.7009, 0.3991], ["C", "2i", 0.4363, 0.5625, 0.3733], ["H", "2i", 0.0518, 0.6612, 0.5146], ["H", "2i", 0.0801, 0.4504, 0.6329], ["H", "2i", 0.109, 0.2133, 0.0653], ["H", "2i", 0.1119, 0.9102, 0.2091], ["H", "2i", 0.1699, 0.6063, 0.8187], ["H", "2i", 0.2387, 0.6031, 0.2169], ["H", "2i", 0.237, 0.0406, 0.6521], ["H", "2i", 0.2869, 0.2963, 0.3412], ["H", "2i", 0.4049, 0.5674, 0.8687], ["H", "2i", 0.4272, 0.2711, 0.9204], ["H", "2i", 0.3882, 0.6655, 0.7217], ["H", "2i", 0.4552, 0.9665, 0.1204], ["H", "2i", 0.4893, 0.9024, 0.4955], ["H", "2i", 0.4575, 0.8404, 0.817], ["O", "2i", 0.2368, 0.7523, 0.0042], ["O", "2i", 0.3168, 0.4875, 0.4252], ["N", "2i", 0.3978, 0.463, 0.7235], ["N", "2i", 0.4097, 0.2518, 0.674]], "relaxed_in": "r²SCAN+rVV10", "before_relaxation": {"source": "a measured one from the Crystallography Open Database", "space_group": "P-1", "cell": {"a": 7.072, "b": 10.458, "c": 11.134, "alpha": 79.44, "beta": 73.63, "gamma": 76.89}, "sites": [["C", "2i", 0.0024, 0.0742, 0.3283], ["C", "2i", 0.0496, 0.1828, 0.3673], ["C", "2i", 0.0841, 0.6377, 0.1976], ["C", "2i", 0.0863, 0.3894, 0.7232], ["C", "2i", 0.0886, 0.714, 0.0728], ["C", "2i", 0.0982, 0.7432, 0.5432], ["C", "2i", 0.099, 0.2548, 0.9686], ["C", "2i", 0.1522, 0.9999, 0.2402], ["C", "2i", 0.1929, 0.9559, 0.6214], ["C", "2i", 0.2436, 0.2149, 0.3157], ["C", "2i", 0.2707, 0.282, 0.8908], ["C", "2i", 0.2858, 0.3446, 0.756], ["C", "2i", 0.2862, 0.7755, 0.4949], ["C", "2i", 0.3321, 0.5702, 0.7896], ["C", "2i", 0.3334, 0.8827, 0.5359], ["C", "2i", 0.3385, 0.033, 0.1921], ["C", "2i", 0.3843, 0.1416, 0.2298], ["C", "2i", 0.4394, 0.7044, 0.3994], ["C", "2i", 0.4405, 0.5685, 0.3712], ["H", "2i", 0.0677, 0.6709, 0.5163], ["H", "2i", 0.082, 0.4388, 0.6431], ["H", "2i", 0.0976, 0.2145, 0.0524], ["H", "2i", 0.1235, 0.9263, 0.2143], ["H", "2i", 0.1864, 0.5986, 0.8043], ["H", "2i", 0.206, 0.6067, 0.2227], ["H", "2i", 0.2263, 0.0277, 0.6474], ["H", "2i", 0.276, 0.2876, 0.3408], ["H", "2i", 0.3685, 0.5498, 0.8705], ["H", "2i", 0.388, 0.2612, 0.9215], ["H", "2i", 0.3986, 0.6414, 0.7372], ["H", "2i", 0.4373, 0.9825, 0.1329], ["H", "2i", 0.4637, 0.9037, 0.5035], ["H", "2i", 0.4866, 0.8359, 0.8045], ["O", "2i", 0.2428, 0.7496, 0.0063], ["O", "2i", 0.3221, 0.4933, 0.4221], ["N", "2i", 0.3953, 0.4533, 0.7255], ["N", "2i", 0.4081, 0.247, 0.6717]]}}, "values": {"formation_energy_eV_per_atom": -0.056, "energy_above_hull_meV_per_atom": 234, "cohesive_energy_eV_per_atom": 5.31, "band_gap_eV": 2.1, "gap_is_direct": true, "least_direct_gap_eV": 2.1, "density_g_per_cm3": 1.37, "volume_Å3_per_atom": 9.88, "magnetic_order": "none", "covalent_groups_of_non_metals_per_formula_unit": {"C19H14N2O2": 1}, "dimensions_of_bonding": 0, "is_polar": false, "nearest_neighbours_Å": {"C–H": 1.08, "C–O": 1.23, "C–N": 1.29, "C–C": 1.33}, "neighbours": {"C1, C2 and C13": "3 C at 1.38 to 1.45 Å", "C3, C6, C7, C8, C9, C10, C15, C16 and C17": "1 H at 1.08 to 1.09 Å and 2 C at 1.33 to 1.47 Å (C–C–C 120 to 122°)", "C4 and C11": "1 H at 1.09 Å and 2 C (1 at 1.33 to 1.34 and 1 at 1.50 to 1.51 Å) (C–C–C 122°)", "C5": "1 O at 1.23 Å and 2 C at 1.46 and 1.47 Å", "C12": "2 N at 1.45 and 1.47 Å and 2 C at 1.50 and 1.51 Å", "C14": "3 H at 1.09 Å and 1 N at 1.44 Å", "C18": "1 N at 1.29 Å and 2 C at 1.45 and 1.51 Å", "C19": "1 O at 1.23 Å, 1 N at 1.35 Å and 1 C at 1.51 Å", "H1, H2, H3, H4, H5, H6, H7, H8, H9, H10, H11, H12, H13 and H14": "1 C at 1.08 to 1.09 Å", "O1 and O2": "1 C at 1.23 Å", "N1": "3 C (1 at 1.35, 1 at 1.44 and 1 at 1.45 Å)", "N2": "2 C at 1.29 and 1.47 Å (108° apart)"}, "lowest_mixture_of_other_formulas": [{"formula": "C", "share_of_atoms": 0.486}, {"formula": "NH3·H2O", "space_group": "Pbca", "share_of_atoms": 0.378, "formation_energy_eV_per_atom": -0.675}, {"formula": "CH4", "space_group": "I-43m", "share_of_atoms": 0.135, "formation_energy_eV_per_atom": -0.258, "structure_is_from": "the Materials Project"}], "energy_above_that_mixture_meV_per_atom": 234}, "measured": ["Measured at 103 K: a = 7.072 Å, b = 10.458 Å, c = 11.134 Å, α = 79.44°, β = 73.63° and γ = 76.89° (Journal of the American Chemical Society, 2010; COD 4102487). The relaxed volume is 4.2% smaller. In the measured cell, the relaxed fractional coordinates put every atom but H within 0.15 Å of its measured place, and every H within 0.35 Å. A measured place of H is often rough, above all where it was found with X-rays, which hardly see H and put it too near the atom that it is bonded to."], "notes_on_the_results": {"notes": ["DFT reaches this structure both by itself and after a learned potential has taken the relaxation's first steps. No distortion of lower symmetry was looked for, except any that an order of spins or orbitals brings, so the crystal may be unstable against one.", "The strongest bonds, judged by their lengths, form separate C₁₉H₁₄O₂N₂ groups, and the shortest contact between those is H–H at 2.08 Å. Between atoms other than H it is C–O at 3.05 Å.", "No moments survive from a start with parallel spins.", "The band gap is direct, at Γ."]}, "run_times": {"relaxation_and_ground_state": ["The learned potential PET-MAD, first guess at the structure, which DFT may not use (74 atoms): 66 s on 4 vCPUs (AMD EPYC).", "r²SCAN+rVV10 single point, 2 runs (74 atoms, spin-polarised): 11 s (16 k-points) and 33 s (18 k-points) on 16 vCPUs.", "r²SCAN+rVV10 relaxation, 5 runs (74 atoms): from 7 s (18 k-points, 2 steps) to 61 s (12 k-points, 13 steps) on 16 vCPUs, summing to 2.7 min.", "r²SCAN+rVV10 single point with band energies, 2 runs (74 atoms, 18 k-points): 8 s (bands at 15 k-points) and 35 s (bands at 79 k-points) on 16 vCPUs.", "Together these used 71 vCPU-minutes."]}}